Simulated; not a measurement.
{"material": "BaGeO₃/Ba₀.₅Sr₀.₅TiO₃ on SrTiO₃(001)", "family": "junctions of perovskite oxides", "design": {"substrate": "SrTiO3", "face": "001", "first": "BaGeO3", "second": "Ba0.5Sr0.5TiO3"}, "method": "PAW at 520 eV. Each layer is relaxed in r²SCAN as a strained bulk crystal. Its band edges are those of a dielectric-dependent hybrid, which is PBE0 with its share of exact exchange set once to the inverse of the layer's electronic permittivity in r²SCAN. r²SCAN adds the shifts from a finer k-mesh and from spin–orbit coupling. The potentials at the atoms of an r²SCAN superlattice line up the two layers, whose middles are held while the interfaces relax, and the barriers are the mean of its two interfaces'.", "check_against_measurements": {"summary": "The barrier for holes was compared with five measured junctions (Schafranek et al., 2011; Treske et al., 2015; Baniecki et al., 2017; Kim et al., 2019; Hoffmann et al., 2026), which are too few for a verdict. Two of the five are photoemission values that their authors think 0.3 and 0.4 eV too small, and two more junctions were left out since laboratories disagree. Its mean error was 0.58 eV in a value, more than the measured values' mean size of 0.34 eV, and 0.43 eV in a change between two junctions, which beats predicting no change (0.73 eV) only through one of the five. Two barriers calculated as 1.1 eV were measured as 0.16 and 0.30 eV, and one calculated as −0.54 eV as 0.15 eV. HSE06, which hadn't been chosen beforehand, did better on the same five, with 0.37 eV in a value and 0.16 eV in a change. The barrier for electrons did worse than predicting no change, with a mean error of 1.2 eV on six junctions, whose values were derived from valence offsets and gaps, or from tunnelling fits that their authors call underestimates (Kim et al., 2017 and 2019; Cho et al., 2021). Alloys and the gaps are unchecked.", "properties": {"barrier for holes": {"bar": "missed, with too few cases, an error in a change of 0.43 eV, against a bar of 0.35 and 0.73 for predicting no change, and an error in a value of 0.58 eV, against a bar of 0.17", "least_change_taken_as_resolved": "0.75 eV"}}, "failed": {"barrier for electrons": "an error in a change of 0.83 eV, against a bar of 0.13 and 0.27 for predicting no change"}}, "no_result": "A layer has next to no gap in r²SCAN, so it has no permittivity to set the hybrid by.", "run_times": ["r²SCAN relaxation of a strained layer in the DFT code, 4 runs (20 atoms): 21 to 63 s each on 16 vCPUs (AMD EPYC, Intel Xeon).", "r²SCAN bands and permittivity of a strained layer in the DFT code, with no result: 12 s on 16 vCPUs (Intel Xeon).", "r²SCAN bands and permittivity of a strained layer in the DFT code (20 atoms): 145 s on 16 vCPUs (Intel Xeon).", "r²SCAN relaxation of the superlattice (120 atoms): 214 s on 16 vCPUs (Intel Xeon)."]}